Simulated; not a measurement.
{"formula": "C15H14BrMnN2O3S", "space_group": "P-1", "property": "relaxed structure and formation energy", "method": {"name": "r²SCAN+rVV10", "program": "dft", "known_error": "On molecular and organic crystals with hydrogen in our tests, none with a Hubbard U, it put 14 formation energies 0.1 eV per atom below their measured enthalpies, and made volumes 5% too small, on average. Its competing phases and elements may have used any of our builds. Put on one zero, their energies agreed within 0.13 meV per atom in nine of ten, but about one magnetic run in fifty ended in another state."}, "notes": ["The hull is built from a list of measured and predicted phases of these elements, in the same method. Most of those were relaxed by a learned potential and then loosely by DFT, which in a few left the potential's cell as it was.", "In our tests the cohesive energies of 22 transition metals missed by 0.4 eV per atom on average, and a compound carries its elements' errors in proportion.", "The formation energy leaves out zero-point energy, which matters with so much hydrogen.", "The cohesive energy is relative to free atoms, and not to free molecules.", "An organic compound can lie far above the hull and still keep, since its bonds change only over high barriers.", "The groups are judged by their atoms' distances, and leave out bonds to metals.", "A label such as N1 counts that element's sites, in the structure's order.", "Our list of phases has no other structure of this formula, so none was compared.", "In a crystal of molecules, the gap in r²SCAN+rVV10 was typically 35 to 45% narrower than by G₀W₀ in our tests."], "values": {"formation_energy_eV_per_atom": -0.207, "energy_above_hull_meV_per_atom": 259, "cohesive_energy_eV_per_atom": 4.92, "band_gap_eV": 2.81, "gap_is_direct": true, "least_direct_gap_eV": 2.81, "density_g_per_cm3": 1.86, "volume_Å3_per_atom": 10.56, "magnetic_order": "none", "covalent_groups_of_non_metals_per_formula_unit": {"C12H14N2S": 1, "CO": 3}, "dimensions_of_bonding": 0, "is_polar": false, "nearest_neighbours_Å": {"H–C": 1.08, "C–O": 1.15, "N–C": 1.34, "C–C": 1.37, "C–S": 1.71, "Mn–C": 1.76, "Mn–Br": 2.56}, "neighbours": {"N1": "2 C at 1.34 and 1.35 Å (119° apart) and 1 Mn at 2.05 Å", "N2": "3 C (2 at 1.48 and 1 at 1.50 Å) and 1 Mn at 2.16 Å", "H1, H2, H3, H4, H5, H6, H7, H8, H9, H10, H11, H12, H13 and H14": "1 C at 1.08 to 1.10 Å", "Mn": "3 C (1 at 1.76, 1 at 1.77 and 1 at 1.79 Å), 2 N at 2.05 and 2.16 Å and 1 Br at 2.56 Å [MnC₃N₂Br octahedron, uneven bonds, angles 79 to 96°]", "C1 and C9": "2 H at 1.09 to 1.10 Å (108 to 109° apart), 1 N at 1.48 to 1.50 Å and 1 C at 1.49 Å (N–C–C 110 to 116°)", "C2": "1 N at 1.35 Å and 2 C at 1.39 and 1.49 Å", "C3": "1 H at 1.08 Å, 1 N at 1.34 Å and 1 C at 1.38 Å (N–C–C 122°)", "C4, C12 and C13": "1 O at 1.15 to 1.16 Å and 1 Mn at 1.76 to 1.79 Å (O–C–Mn 174 to 179°)", "C5, C6, C8, C14 and C15": "1 H at 1.08 Å and 2 C at 1.37 to 1.41 Å (C–C–C 113 to 119°)", "C7": "1 H at 1.08 Å, 1 C at 1.37 Å and 1 S at 1.71 Å (C–C–S 111°)", "C10": "2 C at 1.37 and 1.49 Å (127° apart) and 1 S at 1.73 Å", "C11": "3 H at 1.09 Å and 1 N at 1.48 Å", "O1, O2 and O3": "1 C at 1.15 to 1.16 Å", "S": "2 C at 1.71 and 1.73 Å (93° apart)", "Br": "1 Mn at 2.56 Å"}, "lowest_mixture_of_other_formulas": [{"formula": "C", "share_of_atoms": 0.399}, {"formula": "NH3·H2O", "space_group": "Pbca", "share_of_atoms": 0.189, "formation_energy_eV_per_atom": -0.675}, {"formula": "H2O", "space_group": "R-3", "share_of_atoms": 0.162, "formation_energy_eV_per_atom": -1.067, "structure_is_from": "the Materials Project"}, {"formula": "NH4Br", "space_group": "P-43m", "share_of_atoms": 0.162, "formation_energy_eV_per_atom": -0.6, "structure_is_from": "the Materials Project"}, {"formula": "MnS", "space_group": "F-43m", "share_of_atoms": 0.054, "formation_energy_eV_per_atom": -1.103, "structure_is_from": "the Materials Project"}, {"formula": "CH4", "space_group": "I-43m", "share_of_atoms": 0.034, "formation_energy_eV_per_atom": -0.258, "structure_is_from": "the Materials Project"}], "energy_above_that_mixture_meV_per_atom": 259}, "structure": {"cell": {"a": 6.482, "b": 7.658, "c": 16.648, "alpha": 84.52, "beta": 87.72, "gamma": 71.76}, "sites": [["N", "2i", 0.0153, 0.3677, 0.3594], ["N", "2i", 0.2698, 0.4259, 0.2361], ["H", "2i", 0.0515, 0.7022, 0.2244], ["H", "2i", 0.0232, 0.8017, 0.5405], ["H", "2i", 0.0516, 0.4723, 0.8033], ["H", "2i", 0.1969, 0.9447, 0.9505], ["H", "2i", 0.2298, 0.3305, 0.1261], ["H", "2i", 0.2292, 0.1764, 0.6737], ["H", "2i", 0.3015, 0.5574, 0.4754], ["H", "2i", 0.371, 0.5213, 0.3375], ["H", "2i", 0.3232, 0.4459, 0.8911], ["H", "2i", 0.4083, 0.2337, 0.5418], ["H", "2i", 0.4219, 0.6323, 0.2437], ["H", "2i", 0.3999, 0.156, 0.9971], ["H", "2i", 0.5023, 0.2992, 0.1519], ["H", "2i", 0.4146, 0.598, 0.7267], ["Mn", "2i", 0.2493, 0.1737, 0.3015], ["C", "2i", 0.0497, 0.5605, 0.2403], ["C", "2i", 0.0458, 0.4598, 0.6778], ["C", "2i", 0.0769, 0.6625, 0.5692], ["C", "2i", 0.1979, 0.9819, 0.356], ["C", "2i", 0.1945, 0.3134, 0.6432], ["C", "2i", 0.2327, 0.5242, 0.5329], ["C", "2i", 0.2717, 0.8346, 0.9957], ["C", "2i", 0.2914, 0.3457, 0.57], ["C", "2i", 0.3383, 0.3965, 0.1498], ["C", "2i", 0.3443, 0.5632, 0.097], ["C", "2i", 0.4223, 0.5, 0.2752], ["C", "2i", 0.4358, 0.0252, 0.2361], ["C", "2i", 0.4571, 0.1539, 0.3702], ["C", "2i", 0.4799, 0.7785, 0.0238], ["C", "2i", 0.4792, 0.3761, 0.9188], ["O", "2i", 0.1661, 0.8566, 0.3927], ["O", "2i", 0.4055, 0.8754, 0.5831], ["O", "2i", 0.4472, 0.0721, 0.8059], ["S", "2i", 0.1267, 0.6978, 0.0394], ["Br", "2i", 0.0439, 0.8423, 0.7932]], "relaxed_in": "r²SCAN+rVV10", "before_relaxation": {"source": "a measured one from the Crystallography Open Database", "space_group": "P-1", "cell": {"a": 6.62, "b": 7.857, "c": 17.05, "alpha": 83.31, "beta": 86.93, "gamma": 73.02}, "sites": [["N", "2i", 0.0003, 0.3762, 0.3565], ["N", "2i", 0.25, 0.433, 0.2336], ["H", "2i", 0.0422, 0.6832, 0.2239], ["H", "2i", 0.0499, 0.7668, 0.5451], ["H", "2i", 0.0557, 0.4622, 0.8005], ["H", "2i", 0.2175, 0.9241, 0.9579], ["H", "2i", 0.2212, 0.3536, 0.1269], ["H", "2i", 0.2314, 0.2013, 0.6744], ["H", "2i", 0.2918, 0.5373, 0.4877], ["H", "2i", 0.3567, 0.5232, 0.3242], ["H", "2i", 0.3627, 0.4253, 0.8967], ["H", "2i", 0.3814, 0.2526, 0.5526], ["H", "2i", 0.3983, 0.6201, 0.2419], ["H", "2i", 0.4316, 0.1659, 0.9967], ["H", "2i", 0.4566, 0.3185, 0.1495], ["H", "2i", 0.4614, 0.5745, 0.7318], ["Mn", "2i", 0.2222, 0.187, 0.2997], ["C", "2i", 0.0342, 0.5619, 0.2373], ["C", "2i", 0.0567, 0.457, 0.6815], ["C", "2i", 0.0874, 0.6522, 0.5718], ["C", "2i", 0.1767, 0.996, 0.3571], ["C", "2i", 0.1973, 0.3159, 0.6478], ["C", "2i", 0.2319, 0.5148, 0.5369], ["C", "2i", 0.2694, 0.8276, 0.9957], ["C", "2i", 0.2854, 0.3462, 0.5755], ["C", "2i", 0.3182, 0.4054, 0.1494], ["C", "2i", 0.3292, 0.5691, 0.0961], ["C", "2i", 0.399, 0.5069, 0.2702], ["C", "2i", 0.4058, 0.0388, 0.2374], ["C", "2i", 0.4352, 0.1664, 0.3692], ["C", "2i", 0.4675, 0.777, 0.0215], ["C", "2i", 0.4923, 0.3725, 0.9206], ["O", "2i", 0.1556, 0.8725, 0.3946], ["O", "2i", 0.4454, 0.8575, 0.5893], ["O", "2i", 0.4815, 0.0589, 0.8013], ["S", "2i", 0.1224, 0.6964, 0.0393], ["Br", "2i", 0.065, 0.8303, 0.7885]]}}, "measured": ["Measured at an unlisted temperature: a = 6.620 Å, b = 7.857 Å, c = 17.050 Å, α = 83.31°, β = 86.93° and γ = 73.02° (Jana et al., ACS Catalysis, 2020; COD 4517391). The relaxed volume is 7.2% smaller. In the measured cell, the relaxed fractional coordinates put the farthest atom 0.32 Å from its measured place. One C atom's nearest O in the measured crystal lies at 1.05 Å, and in the relaxed one those two lie 1.16 Å apart. Either the calculation or the measurement may be at fault, since published coordinates are often much less sure than the cell."], "notes_on_the_results": {"notes": ["DFT reaches this structure both by itself and after a learned potential has taken the relaxation's first steps. No distortion of lower symmetry was looked for, except any that an order of spins or orbitals brings, so the crystal may be unstable against one.", "Its volume ends 7% smaller than in the measured structure from which it began. The calculation leaves out thermal and zero-point expansion.", "The strongest bonds, judged by their lengths, form separate MnC₁₅O₃N₂H₁₄SBr groups, and the shortest contact between those is H–H at 2.28 Å. Between atoms other than H it is C–O at 3.09 Å.", "The formation energy is relative to N₂ molecules, H₂ molecules, antiferromagnetic δ-Mn (lower in r²SCAN+rVV10 than its usual form), graphite, O₂ molecules, orthorhombic S₈ and solid Br₂.", "The MnS in the mixture lies 13 meV per atom below its usual form, which is in space group Fm-3m (COD 9008675).", "No moments survive from a start with parallel spins.", "The band gap is direct, at the zone-boundary point k = (0, 0.5, 0). Here k is in the reciprocal axes of the conventional cell."]}, "run_times": {"relaxation_and_ground_state": ["The learned potential PET-OMat, first guess at the structure, which DFT may not use (74 atoms): 44 s on 4 vCPUs (AMD EPYC).", "r²SCAN+rVV10 single point, 2 runs (74 atoms, spin-polarised): 18 s (12 k-points) and 22 s (18 k-points) on 16 vCPUs (AMD EPYC).", "r²SCAN+rVV10 relaxation, 5 runs (74 atoms): from 12 s (18 k-points, 2 steps) to 53 s (12 k-points, 15 steps) on 16 vCPUs, summing to 2.8 min.", "r²SCAN+rVV10 single point with band energies, 3 runs (74 atoms, 18 k-points): from 14 s (bands at 15 k-points) to 60 s (bands at 62 k-points) on 16 vCPUs, summing to 91 s.", "Together these used 82 vCPU-minutes."]}}